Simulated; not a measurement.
{"formula": "Na16Ba6N", "space_group": "Im-3m", "property": "magnetic ground state among collinear orders", "method": {"name": "r²SCAN", "program": "dft", "known_error": "On metals with no moment on V to Ni or in an f shell in our tests, it told rightly whether a magnet has a net moment or is an antiferromagnet in 4 of 7, gave moments to 7 of 18 that have no magnetic order, and made weak magnets' moments several times too large. Its competing phases and elements may have used any of our builds. Put on one zero, their energies agreed within 0.13 meV per atom in nine of ten, but about one magnetic run in fifty ended in another state."}, "notes": ["The moments are spins alone, and a site's is that within a sphere whose radius is about 0.4 of its atom's shortest bond.", "A label such as Na1 counts that element's sites, in the structure's order.", "The polarisation is averaged over about 0.1 eV."], "caution": "Some of these results are doubtful; see the notes after them.", "structure": {"cell": {"a": 12.445}, "sites": [["Na", "8c", 0.25, 0.25, 0.25], ["Na", "24h", 0, 0.3472, 0.3472], ["Ba", "12e", 0.2262, 0, 0], ["N", "2a", 0, 0, 0]], "relaxed_in": "r²SCAN", "starting_structure": "a calculated one from the Materials Project"}, "values": {"magnetic_order": "ferromagnetic", "kind_of_order_is_decided_in_this_method": true, "net_moment_μB_per_formula_unit": 3.14, "magnetisation_T": 0.038, "site_moments_μB": {"Na1": 0.03, "Ba": 0.06}, "spin_polarisation_at_fermi_level_percent": 32, "list_of_orders": [{"order": "parallel spins", "energy_meV_per_magnetic_atom": 0}, {"order": "no moments", "energy_meV_per_magnetic_atom": 22}]}, "ground_state": {"method": "r²SCAN", "program": "dft", "energy_above_hull_meV_per_atom": 12}, "notes_on_the_results": {"notes": ["By their coarse meshes of k-points, the list's energies can be several meV off.", "DFT often gives a metal weak moments that the real one lacks, so this one's may not be real.", "This is the lowest state found from seven collinear starts. The list's distances and energies, per magnetic atom, are from rougher runs with fewer k-points, on the structure relaxed from parallel spins. With the two compared states relaxed and with the full k-points, the best other state lies 10.1 meV per magnetic atom higher. Most of the moment lies outside the spheres of the atoms that count as magnetic, so these energies aren't couplings between those atoms' spins. The atoms that count as magnetic here are 1/4 of the Na and all of the Ba."]}}